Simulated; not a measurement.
{"formula": "Nb0.733Ni0.267B", "space_group": "Cmcm", "property": "random alloy", "of": {"alloy": "Nb1-xNixB", "x": 0.267}, "method": {"name": "r²SCAN on a special quasirandom cell of 60 atoms, at 0 K and without the entropy of mixing", "program": "The DFT code, and icet 4.0 for the arrangement", "known_error": "We have no test on such alloys, and in our tests on eight alloys of two metals, the mixing energy missed the measured or fitted one by 17 meV per atom on average, and by 48 in Cu–Au."}, "notes": ["Neither end member was found to have moments, and the cell was calculated without spin."], "values": {"mixing_energy_meV_per_atom": 145.8, "interaction_parameter_eV_per_shared_site": 1.491, "formation_energy_eV_per_atom": -0.543, "density_g_per_cm3": 7.31, "volume_Å3_per_atom": 10.74, "volume_above_vegards_law_percent": 3.3}, "structure": {"cell": {"a": 3.232, "b": 8.675, "c": 3.066}, "sites": [[{"Nb": 0.733, "Ni": 0.267}, "4c", 0, 0.1411, 0.25], ["B", "4c", 0, 0.4443, 0.25]], "relaxed_in": "r²SCAN", "starting_structure": "one between the relaxed NbB and NiB, both begun in the structure of NbB, which is a measured one from the Crystallography Open Database"}, "ground_state": {"method": "r²SCAN", "program": "dft", "energy_above_hull_meV_per_atom": 211}, "notes_on_the_results": {"notes": ["Among measured and predicted phases the hull is of NbNiB2 (Pnma) and NbB (Cmcm), and lies 65 meV per atom below the end members in this structure, from which the mixing energy is taken.", "The mixing energy takes the end members on the cell's own k-points, and would be 145.6 meV per atom with them on their usual meshes. In our tests on small cells of metals, the k-points left errors of up to 4 meV per atom in the mixing energy.", "The structure is the supercell's average, in NbB's symmetry, and the atoms lie up to 0.23 Å from its sites. A learned potential took the relaxation's first steps, and DFT finished it.", "The formation energy is relative to ferromagnetic fcc Ni, bcc Nb and α-rhombohedral B."]}, "run_times": {"this_property": ["r²SCAN single point, 5 runs (4 atoms): from 4 s (672 k-points, light settings) to 22 s (2,250 k-points) on 4 vCPUs (AMD EPYC), summing to 44 s.", "r²SCAN relaxation (4 atoms, 864 k-points, 6 steps): 9 s on 4 vCPUs (AMD EPYC).", "r²SCAN relaxation (4 atoms, 4,400 k-points, 6 steps): 10 s on 16 vCPUs (AMD EPYC).", "r²SCAN single point with band energies (4 atoms, 972 k-points, bands at 704 k-points): 10 s on 4 vCPUs (AMD EPYC).", "The learned potential PET-OMat, first guess at the structure, which DFT may not use (4 atoms): 5 s on 4 vCPUs (AMD EPYC).", "r²SCAN single point, 6 runs (4 atoms): from 4 s (960 k-points, light settings) to 25 s (2,250 k-points) on 4 vCPUs (Intel Xeon), summing to 52 s.", "r²SCAN single point (60 atoms, 150 k-points): 5.8 min on 16 vCPUs (Intel Xeon).", "r²SCAN relaxation, 3 runs (4 atoms): from 7 s (576 k-points, 7 steps) to 9 s (1,200 k-points, 7 steps) on 4 vCPUs (Intel Xeon), summing to 24 s.", "r²SCAN relaxation, 2 runs: 13 s (4 atoms, 6,600 k-points, 9 steps) and 3.3 min (60 atoms, 80 k-points, 8 steps) on 16 vCPUs (Intel Xeon).", "r²SCAN single point with band energies (4 atoms, 1,440 k-points, bands at 1,002 k-points): 15 s on 4 vCPUs (Intel Xeon).", "The learned potential PET-MAD, relaxations of the shaken end members, with the choice of their supercell (60 atoms): 18 s on 4 vCPUs (AMD EPYC).", "icet and the learned potential PET-MAD, search for a special quasirandom structure, and its relaxation to start DFT from (60 atoms): 31 s on 4 vCPUs (AMD EPYC).", "Together these used 2.8 vCPU-hours.", "Its runs, timed or not, include those on its pure end members."]}}